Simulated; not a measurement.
{"series": "Interstitials at the threading screw (c-type) dislocation in ZnO", "what_changes": "the defect", "about": "These values are gathered from the members' own records, and the series may have further members that aren't given here. A pair of members is compared in the methods that have both. The methods disagree on it if two put it in opposite orders, each by more than any stated margin, and it's otherwise too close to tell if one is within that margin. Signs are counted likewise. A percentage is null where the mean size is within the margin. Agreement between methods doesn't show that they're right.", "quantities": [{"quantity": "the binding energy at the best place found, with the Fermi level at mid-gap unless a note says otherwise, in eV (positive for attraction)", "methods_and_checks": ["Plane-wave PAW DFT, on periodic arrays of dislocations 1 to 4 nm apart. r²SCAN relaxed the structures, and the other methods are single points. This kind of calculation missed its small check against measurements. In Si, r²SCAN binds neutral O 44% and neutral B 90% more strongly than measured, and neutral Au 53% more weakly, though measurements average over sites. A weaker check of sites, mostly against images of nitride alloys, passed with 9 of 10: in eight cases in GaN, AlN and diamond (four from one experiment) r²SCAN puts the solute on the observed side of the core, as its size alone would, and in GaN it picks the dislocation that gathers more Al, but not the one that gathers more Mg. Binding energies in other hosts, and the charge levels, are unchecked."], "members": [{"member": "H", "note": "Its charge is +1 at the core and +1 in the perfect crystal.", "r²SCAN": 1.58, "HSE06": 1.63, "dielectric-dependent r²SCAN hybrid": 1.58}, {"member": "Li", "note": "Its charge is +1 at the core and +1 in the perfect crystal.", "r²SCAN": 1.34, "HSE06": 1.37, "dielectric-dependent r²SCAN hybrid": 1.48}, {"member": "Na", "note": "Its charge is +1 at the core and +1 in the perfect crystal. Its record lists doubts.", "r²SCAN": 2.01, "HSE06": 2.02, "dielectric-dependent r²SCAN hybrid": 2.13}, {"member": "Cu", "note": "Its charge is +1 at the core and +1 in the perfect crystal.", "r²SCAN": 2.66, "HSE06": 2.66, "dielectric-dependent r²SCAN hybrid": 2.69}, {"member": "Ag", "note": "Its charge is +1 at the core and +1 in the perfect crystal.", "r²SCAN": 3.05, "HSE06": 3.06, "dielectric-dependent r²SCAN hybrid": 3.09}], "agreement": {"margin": 0.03, "all methods": {"on_each_member's_sign": {"agree": 5, "disagree": 0}, "on_each_pair's_order": {"agree": 10, "disagree": 0}}, "HSE06 against r²SCAN": {"on_each_member's_sign": {"agree": 5, "disagree": 0}, "on_each_pair's_order": {"agree": 10, "disagree": 0}, "mean_difference": 0.02, "mean_absolute_difference_as_percent_of_the_mean_size": 0.9, "mean_absolute_difference_in_changes_between_members_as_percent_of_their_mean_size": 2.7}, "dielectric-dependent r²SCAN hybrid against r²SCAN": {"on_each_member's_sign": {"agree": 5, "disagree": 0}, "on_each_pair's_order": {"agree": 10, "disagree": 0}, "mean_difference": 0.066, "mean_absolute_difference_as_percent_of_the_mean_size": 3.1, "mean_absolute_difference_in_changes_between_members_as_percent_of_their_mean_size": 8.2}}}]}